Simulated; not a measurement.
{"step": "Si–H–Si → Si–Si + H on a nearby anion, in a cell of charge +1", "site": "a vacancy of O", "place": "3.1 Å into the amorphous SiO₂ from interface 1, the Si face, (0001), of 4H-SiC under SiO₂", "stack": "SiO₂ on the polar faces of 4H-SiC", "series": ["the reactions of one O vacancy (at O278, a vacancy of O) in a stack of SiO₂ on the polar faces of 4H-SiC, by the reagent", "the step Si–H–Si → Si–Si + H on a nearby anion, in a cell of charge +1, at the O vacancy of amorphous SiO₂ in a stack of SiO₂ on the polar faces of 4H-SiC, by its depth at interface 1, the Si face, (0001), of 4H-SiC under SiO₂"], "model": "The clean cell has 282 atoms and is 11.1 × 11.1 Å in the plane. It repeats 15 Å of 4H-SiC and 11 Å of amorphous SiO₂, with no vacuum. In the plane the 4H-SiC has r²SCAN's lattice constant (a = 3.078 Å). The film is one small, fully bonded network of about 2.2 g/cm³, which stands in for the glass. Interface 1 has 11 Si–O bonds to the film, with one C adatom on three Si. Interface 2 has eight C–Si and three C–O bonds to the film. The cell is one of 48 networks that were annealed by switching bonds under a model of springs, with eight H atoms on chosen sorts of site. The learned potential PET-MAD relaxed the lowest, and r²SCAN chose among eight for a low energy, a clean gap, a small field in the channel and a usual density. The cell was aged until 47 anneals and pushes with PET-MAD proposed nothing that r²SCAN put 0.01 eV lower. r²SCAN then relaxed its atoms and its period. A real interface has many local structures, and this is only one.", "method": "Plane-wave PAW DFT in our DFT code, with waves that fade out about a cutoff of 510 eV and end at 561, the one k-point (¼, ¼, ¼) and 0.01 eV of Gaussian smearing. A model of springs sketched routes for this step, with its possible partners and the sides from which they meet. A learned potential followed those, and proposed 4 routes. The meta-GGA r²SCAN took a single point at each one's top, and relaxed the ends of each, with all atoms free in a fixed lattice. It ran a climbing-image nudged elastic band of five inner images on 3 of them, and the one with about the lowest top is given, with a preference for the named bonds and for low ends. The screened hybrid HSE06 then relaxed that route's ends and band again. The values in the double range-separated hybrid HISS are single points on HSE06's structures. A charge's periodic images are removed by this study's own solution of Komsa and Pasquarello's model for layered dielectrics. A band edge is the bulk's in the same functional, lined up by the potential in its layer. Every functional's start, top and end were solved with a search for lower electronic states. This is one step at one site of one model, and another mechanism can be lower. The energies have no vibrations, tunnelling or temperature.", "known_errors": "Against 10 measured activation energies of H₂'s reaction with dangling bonds and of the H's loss, with zero-point terms, HSE06 was 0.35 eV off on average (16% of their size). That missed our marks, but beat predicting no change between like cases. The others' mean misses were: HISS 0.36 eV (17%), r²SCAN 0.39 eV (18%). At the Si and Ge of a channel, its barriers counted from H₂ in the gas were on average 0.33 eV too low (21%), and its energies to free an H atom 0.48 eV too high (18%). Some of the measured barriers count from H₂ dissolved in the oxide, which could move that first error by 0.1 eV (6%) either way. Those are all in Si, SiGe, SiC or SiO₂, and no other material's, passivant's or step's energy was checked. In 162 cases drawn at random, a wider search from another seed found a top over 0.1 eV lower in r²SCAN for 11, by up to 1.05 eV (65% of its barrier). In 124 cases, VASP's r²SCAN barrier on the same structures differed by 0.01 eV on average (0.9%).", "conventions": "The reaction energy is the end's less the start's. Each is this route's own local minimum, with the reactants or the products side by side, and their lowest form can lie well under it. Atoms keep their numbers in the clean stack, but for added ones and the site's own H, which follow those, and z runs across the layers. Each near atom is given in one periodic image, so a bond may cross the cell's edge. An IAO charge is an atom's charge in our DFT code's intrinsic atomic orbitals. This thin cell's gap is wider than the bulk's, so it can hold a carrier on atoms that it would leave in a thick layer.", "bonds_in_HSE06": {"broken": ["Si200–H283", "Si215–H283"], "formed": ["Si200–Si215", "O232–H283"]}, "barrier_eV": {"HSE06": 2.37, "HISS": 2.6, "r²SCAN": 2.39}, "reverse_barrier_eV": {"HSE06": 2.17, "HISS": 2.33, "r²SCAN": 2.05}, "reaction_energy_eV": {"HSE06": 0.2, "HISS": 0.27, "r²SCAN": 0.33}, "agreement_of_the_functionals": {"spread_of_the_barrier": "0.23 eV, or 10% of HSE06's barrier", "all_give_the_reaction_energy_one_sign": true}, "paths": {"HSE06": {"distance_along_it_angstrom": [0.0, 0.78, 1.55, 2.45, 3.3, 4.25, 5.14], "uncorrected_energy_eV": [0.0, 0.39, 2.36, 1.17, 0.51, 0.35, 0.21], "lengths_angstrom": {"Si200–Si215": [3.15, 2.95, 2.63, 2.43, 2.41, 2.43, 2.44], "Si200–H283": [1.64, 1.59, 2.01, 2.81, 3.47, 4.04, 4.39], "Si215–H283": [1.64, 1.66, 1.67, 2.14, 2.25, 2.37, 2.42], "O232–H283": [2.44, 2.06, 1.26, 0.97, 1.0, 0.98, 1.01]}}, "r²SCAN": {"distance_along_it_angstrom": [0.0, 0.73, 1.59, 2.39, 3.29, 4.22, 5.1], "uncorrected_energy_eV": [0.0, 0.28, 2.38, 1.36, 0.64, 0.47, 0.34], "lengths_angstrom": {"Si200–Si215": [3.15, 2.97, 2.62, 2.44, 2.41, 2.43, 2.43], "Si200–H283": [1.64, 1.59, 2.03, 2.75, 3.48, 4.04, 4.39], "Si215–H283": [1.64, 1.66, 1.68, 2.12, 2.26, 2.37, 2.42], "O232–H283": [2.44, 2.14, 1.26, 0.98, 1.0, 0.98, 1.01]}}}, "hydrogen's_vibrations_in_r²SCAN": {"moving_atoms_with_all_others_held": ["H283"], "harmonic_modes_per_cm": {"start": [835, 1000, 1869], "top": ["1273i", 862, 1810], "end": [785, 1260, 2730]}, "zero_point_energy_to_add_eV": {"barrier": {"H": -0.064, "D": -0.045}, "reverse_barrier": {"H": -0.13, "D": -0.092}, "reaction_energy": {"H": 0.066, "D": 0.047}}}, "rates": {"about": "Estimates as (kT/h) exp(−barrier/kT), with any zero-point term above, and with no entropy or tunnelling. They are for atoms that already lie as at that end, so the supply of a reactant isn't in them. A barrier under 0.15 eV has none, nor has a path with no top between its ends, or an end that is held or that lies over a dip. The isotope ratio is from the harmonic partition functions of the modes above. An error of 0.1 eV is a factor of 18 at 125 °C, and of 6 at 400 °C.", "forward at 125 °C": {"log10_per_second": {"HSE06": -16.3, "HISS": -19.2, "r²SCAN": -16.5}, "spread_in_decades": 2.9, "rate_over_that_with_D_for_every_moving_H": 1.8}, "forward at 400 °C": {"log10_per_second": {"HSE06": -4.1, "HISS": -5.8, "r²SCAN": -4.3}, "spread_in_decades": 1.7, "rate_over_that_with_D_for_every_moving_H": 1.6}, "reverse at 125 °C": {"log10_per_second": {"HSE06": -12.9, "HISS": -14.9, "r²SCAN": -11.4}, "spread_in_decades": 3.5, "rate_over_that_with_D_for_every_moving_H": 3.1}, "reverse at 400 °C": {"log10_per_second": {"HSE06": -2.1, "HISS": -3.3, "r²SCAN": -1.2}, "spread_in_decades": 2.1, "rate_over_that_with_D_for_every_moving_H": 2.1}}, "electrons_in_HSE06": {"gap of 4H-SiC, eV": 3.13, "start": {"iao_charges": {"H283": -0.26, "Si215": 1.76, "Si200": 1.75, "O232": -0.89}}, "top": {"iao_charges": {"H283": 0.23, "Si215": 1.54, "Si200": 1.46, "O232": -0.83}, "localised orbitals over the valence edge of 4H-SiC": [{"eV": 3.25, "spin": "both", "filling": 0.0, "largest_shares": {"Si215": 0.26, "H283": 0.24, "Si200": 0.09, "O232": 0.07}}]}, "end": {"iao_charges": {"H283": 0.41, "Si215": 1.32, "Si200": 1.45, "O232": -0.76}}}, "ends_in_HSE06": {"start": [{"atom": "H283", "bonds_angstrom": {"Si215": 1.639, "Si200": 1.641}, "bond_angles_degrees": [148.2]}, {"atom": "Si215", "bonds_angstrom": {"O253": 1.567, "O250": 1.59, "O232": 1.591, "H283": 1.639}, "bond_angles_degrees": [98.0, 101.6, 107.9, 112.1, 116.8, 117.5]}, {"atom": "Si200", "bonds_angstrom": {"O190": 1.566, "O227": 1.586, "O244": 1.595, "H283": 1.641}, "bond_angles_degrees": [97.8, 100.5, 107.2, 113.3, 117.1, 117.1]}, {"atom": "O232", "bonds_angstrom": {"Si215": 1.591, "Si199": 1.645}, "bond_angles_degrees": [135.7]}], "end": [{"atom": "H283", "bonds_angstrom": {"O232": 1.008}}, {"atom": "Si215", "bonds_angstrom": {"O253": 1.601, "O250": 1.617, "O232": 1.805, "Si200": 2.436}, "bond_angles_degrees": [99.1, 106.1, 106.4, 108.0, 111.6, 124.4]}, {"atom": "Si200", "bonds_angstrom": {"O190": 1.601, "O227": 1.612, "O244": 1.638, "Si215": 2.436}, "bond_angles_degrees": [95.6, 104.6, 107.7, 109.5, 111.2, 126.5]}, {"atom": "O232", "bonds_angstrom": {"H283": 1.008, "Si199": 1.733, "Si215": 1.805}, "bond_angles_degrees": [115.7, 122.1, 122.2]}]}, "near_atoms_in_HSE06_angstrom": {"start": {"H283": [0.9, -0.53, -0.33], "O232": [-1.52, -0.72, -0.09], "Si215": [-0.31, -1.59, -0.65], "Si200": [2.18, -0.12, 0.61], "Si199": [-1.9, -0.04, 1.36], "O274": [-0.96, 1.21, 1.64], "O244": [2.22, 1.47, 0.69], "O227": [1.73, -0.9, 1.93], "O230": [-0.89, 1.35, -2.21], "O253": [-0.2, -1.72, -2.21], "O250": [0.02, -2.95, 0.09], "O272": [-1.47, -1.15, 2.42], "O190": [3.34, -0.83, -0.16], "O248": [-2.55, 2.29, -0.4], "H182": [2.29, 2.19, -1.6], "O280": [-3.46, 0.32, 1.46], "Si203": [2.23, 2.8, 1.67], "H191": [3.86, -0.55, -0.94], "Si192": [2.22, -1.16, 3.47], "Si169": [-0.22, -1.82, -3.87], "O238": [-3.47, -1.23, -2.2], "Si218": [-0.46, -4.33, 0.87], "O234": [2.74, -2.85, -2.26], "O223": [3.08, 0.16, 3.86], "Si167": [-3.26, -1.11, -3.84], "O267": [-4.81, -1.86, 0.01], "Si219": [-4.9, -1.73, -1.6]}, "top, those over 0.1 Å from the start": {"H283": [0.0, 0.0, 0.0], "O232": [-1.18, -0.42, -0.07], "Si215": [-0.02, -1.55, -0.62], "Si200": [1.94, -0.19, 0.5], "O274": [-1.07, 1.32, 1.84], "O244": [2.08, 1.42, 0.66], "O272": [-1.48, -1.19, 2.32], "O190": [3.18, -0.86, -0.22], "H191": [3.72, -0.55, -0.97]}, "end, those over 0.1 Å from the start": {"H283": [-2.27, -0.82, -0.97], "O232": [-1.58, -0.75, -0.24], "Si215": [0.03, -1.49, -0.59], "Si200": [1.83, -0.27, 0.49], "O274": [-0.98, 1.18, 1.53], "O244": [1.97, 1.36, 0.61], "O227": [1.64, -0.94, 1.94], "O253": [-0.12, -1.67, -2.18], "O272": [-1.44, -1.21, 2.25], "O190": [3.17, -0.87, -0.15], "Si203": [2.13, 2.68, 1.59], "H191": [3.67, -0.52, -0.9], "O223": [3.1, 0.06, 3.85]}}, "other_routes_in_r²SCAN": ["Its top lies 0.02 eV under the given one's.", "Its top lies 0.10 eV over the given one's."], "run_times": ["r²SCAN relaxation in our DFT code (282 atoms): 48 s on 16 vCPUs (AMD EPYC).", "r²SCAN single point with a search for lower states in our DFT code, 4 runs (282 atoms): 89 to 273 s each on 16 vCPUs (AMD EPYC, Intel Xeon).", "sketches of the reaction's routes from a model of springs: 4 s on 2 vCPUs (AMD EPYC).", "searches for saddles and their ends with a learned potential, and not DFT (282 atoms): 22 s on one shared H100.", "r²SCAN single point in our DFT code, 4 runs (282 atoms): 29 to 47 s each on 16 vCPUs (AMD EPYC, Intel Xeon).", "r²SCAN relaxation of a reaction's end in our DFT code, 8 runs (282 atoms): 75 to 111 s each on 16 vCPUs (AMD EPYC, Intel Xeon).", "r²SCAN elastic band in our DFT code, 3 runs (282 atoms): 818 to 2,018 s each on 16 vCPUs (Intel Xeon).", "HSE06 relaxation in our DFT code (282 atoms): 221 s on 16 vCPUs (AMD EPYC).", "HSE06 single point with a search for lower states in our DFT code (282 atoms): 29 s on one H200.", "HSE06 relaxation of a reaction's end in our DFT code, 2 runs (282 atoms): 283 to 519 s each on 16 vCPUs (AMD EPYC, Intel Xeon).", "HSE06 elastic band in our DFT code (282 atoms): 1,889 s on 32 vCPUs (AMD EPYC).", "HSE06 single point with a search for lower states in our DFT code, 3 runs (282 atoms): 615 to 919 s each on 32 vCPUs (AMD EPYC, AMD EPYC 9755).", "HISS single point with a search for lower states in our DFT code, 3 runs (282 atoms): 1,172 to 1,570 s each on 32 vCPUs (Intel Xeon).", "HISS single point with a search for lower states in our DFT code (282 atoms): 53 s on one H200.", "r²SCAN displacements of hydrogen in our DFT code, 3 runs (282 atoms): 107 to 473 s each on 16 vCPUs (AMD EPYC, Intel Xeon)."]}